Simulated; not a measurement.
{"formula": "AgCoO2", "space_group": "P6_3/mmc", "property": "point defect", "of": {"defect": "interstitial Ag"}, "method": {"name": "r²SCAN supercell at one k-point, searched from several starting structures in PBEsol, corrected for its size, and set against HSE06's band edges", "program": "VASP 6.6.1, with our DFT code for the band edges and the permittivity, and pydefect 0.10.1 for the correction"}, "notes": ["Charges from +3 to −1 were calculated, in a supercell of 96 atoms whose images lie 9.9 Å apart. There, at one mean-value k-point, away from Γ, VASP relaxed nine defect structures with PBEsol, and then, with r²SCAN, the best at each charge that the defect held. A relaxation stops, often at its first step in the second functional, once it is predicted to gain under 4 meV more in the first or 8 meV in the second, and that gain is counted. One that runs out of steps may have up to 50 meV left. The size correction (after Kumagai and Oba) uses a static permittivity of 11.3 to 13.0 by axis.", "O₂ is taken as no richer than at 1000 K and 1 bar, and all else is at 0 K.", "The remaining notes are on the crystal's structure and ground state.", "r²SCAN puts Cu's and Ag's filled d levels too high, so such a compound's gap is typically 0.8 to 1.5 eV too narrow, and can close."], "caution": "Some of these results are doubtful; see the notes after them.", "values": {"host_band_gap_eV": 2.76, "stable_charges": [1, 0], "transition_levels": [{"charges": "+1/0", "above_valence_band_eV": null, "below_conduction_band_eV": null}], "formation_energy_with_fermi_level_at_valence_band_top_eV": {"+1": 3.55, "0": null}, "formation_energy_with_fermi_level_in_mid_gap_eV": 4.93, "growth_for_these_energies": {"favours_the_defect": "most", "chemical_potentials_from_elements_at_0_K_eV": {"Ag": 0.0}, "in_equilibrium_with": ["elemental Ag"]}, "opposite_growth": {"chemical_potentials_from_elements_at_0_K_eV": {"Ag": -0.07}, "in_equilibrium_with": ["O₂ gas at 1000 K and 1 bar", "solid Co₃O₄ from the Materials Project"], "adds_to_formation_energy_eV": 0.07}}, "structure": {"cell": {"a": 2.859, "c": 12.282}, "sites": [["Ag", "2c", "1/3", "2/3", 0.25], ["Co", "2a", 0, 0, 0], ["O", "4f", "1/3", "2/3", 0.0778]], "relaxed_in": "r²SCAN", "starting_structure": "a calculated one from the Materials Project"}, "ground_state": {"method": "r²SCAN", "program": "our DFT code", "energy_above_hull_meV_per_atom": 0, "magnetic_order": "none"}, "notes_on_the_results": {"notes": ["Aligned by the mean electrostatic potential, HSE06's valence-band top lies 1.18 eV below r²SCAN's, and its conduction-band bottom 0.53 eV above r²SCAN's, whose gap is 1.06 eV with the supercell's settings. Unless it is said below, a deep level stays put while those edges move, so its depth changes by that edge's shift.", "At a charge of +1, it has 3 O at 2.17 to 2.22 Å and 3 Ag at 2.44 Å.", "Where Ag has a partly filled d or f shell, its levels are less sure, since r²SCAN misplaces such a shell. This method can miss carriers that trap themselves on low-spin Co in its oxides, so it may miss one on Co here, and a shallow level may in truth be deep.", "At a charge of 0 no state was found that holds the electron tightly, but it may well trap itself on Co, so that charge's energy and levels aren't settled.", "These numbers aren't settled, and are only for information. With the Fermi level at the valence-band top, the formation energy came out at 6.26 eV at a charge of 0. Counted from the valence-band top, the runs put the level (+1/0) at 2.71 eV.", "Only its likeliest places were calculated, so a lower one may have been missed. Only the nearest neighbours are listed, so longer bonds may be left out. The host's Co may turn high-spin beside a defect, which wasn't sought, so lower states may have been missed. HSE06 may make the gap of a non-magnetic compound of Co far too wide, as it does pyrite's by over 1 eV, so levels may lie nearer one edge or both than is given. The edges' error also passes into the formation energies of charged states, and of those with a shallow or localised carrier."], "on_the_method": {"known_error": "This sort of defect wasn't checked systematically, but donors' levels deeper than 0.1 eV were 0.4 eV from measured ones on average, and anion vacancies' 0.6 eV; formation energies were 0.5 eV off for Schottky and Frenkel pairs, nearly all in halides, and a like calculation of neutral oxygen vacancies was 0.8 eV off."}}, "run_times": {"this_property": ["Our DFT code, r²SCAN single point (8 atoms, 128 k-points): 3 s on 4 vCPUs (AMD EPYC 9R45).", "Our DFT code, HSE06 single point with band energies (8 atoms, 300 k-points, bands at 4 k-points): 50 s on 16 vCPUs (Intel Xeon).", "Our DFT code, r²SCAN single point with band energies (8 atoms, 300 k-points, bands at 4 k-points): 6 s on 4 vCPUs (Intel Xeon).", "Our DFT code, r²SCAN DFPT Γ-point phonons, permittivity and Born charges with their ground state (8 atoms, 363 k-points, further k-points of its own for the field's response): 21 s on 16 vCPUs (AMD EPYC).", "pydefect, finite-size charge corrections, 9 runs: 2 to 3 s each on 4 vCPUs, summing to 19 s.", "Its runs, timed or not, include those on the perfect crystal, and any on an element, but not those behind its hull of competing phases."]}}